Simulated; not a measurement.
{"formula": "Bi6UO12", "space_group": "R-3", "property": "effective masses", "method": {"name": "r²SCAN without spin–orbit coupling or phonons, as the bare bands' conductivity masses, averaged over each edge's carriers at 300 K", "program": "The DFT code and BoltzTraP2 26.3.1"}, "notes": ["A carrier's mass is the harmonic mean over directions.", "The distance to the next band is the least at one k-point, among the states within 0.1 eV of the edge.", "A density-of-states mass gives the effective density of states at 300 K, and can lie under the conductivity mass where a band isn't parabolic.", "Values are capped at 50 mₑ. A heavier mass is only rough, and the interpolation's noise can make it far too light.", "In reality an actinide's 5f bands are much changed by spin–orbit coupling and by correlation, which are left out, so the figures for any edge that is made of them are only a rough guide.", "Coordinates of k are in the reciprocal axes of the conventional cell.", "The remaining notes are on the crystal's structure and ground state.", "Where empty 5f levels set the gap, that in r²SCAN can be far narrower than a hybrid functional's, and we haven't tested it against measurement.", "With spin–orbit coupling a gap in r²SCAN is usually too narrow, so it needn't be nearer the real one than the gap without."], "caution": "Some of these results are doubtful; see the notes after them.", "values": {"electron_mass_mₑ": "over 50", "electron_masses_by_direction_mₑ": {"in the ab plane": "over 50", "along c": "over 50"}, "electron_density_of_states_mass_mₑ": 32, "effective_density_of_conduction_states_at_300_K_per_cm3": 4.6e+21, "conduction_bottom_at": "zone-boundary point k = (0, 1, 0.5)", "distance_to_the_next_conduction_band_eV": 0.58, "hole_mass_mₑ": 1.6, "hole_masses_by_direction_mₑ": {"in the ab plane": 1.9, "along c": 1.2}, "hole_density_of_states_mass_mₑ": 4.3, "effective_density_of_valence_states_at_300_K_per_cm3": 2.3e+20, "valence_top_at": "zone-boundary point k = (0.5, 0, 0.5)", "distance_to_the_next_valence_band_eV": 0.0}, "structure": {"cell": {"a": 10.614, "c": 9.598}, "sites": [["Bi", "18f", 0.0438, 0.2336, 0.6564], ["U", "3a", 0, 0, 0], ["O", "18f", 0.0384, 0.1773, 0.877], ["O", "18f", 0.0372, 0.1952, 0.3844]], "relaxed_in": "r²SCAN", "starting_structure": "a calculated one from the Alexandria database"}, "ground_state": {"method": "r²SCAN", "program": "dft", "energy_above_hull_meV_per_atom": 0, "magnetic_order": "none"}, "notes_on_the_results": {"notes": ["Electrons, whose edge lies at the zone-boundary point k = (0, 1, 0.5): 640 mₑ in the ab plane and 1000 along c, with a harmonic mean of 730. Their density-of-states mass, with all bands and valleys, is 32.3 mₑ. At the edge's own wavevector, the next band lies 0.66 eV higher. Among the states within 0.1 eV of the edge, that vertical distance falls to about 0.58 eV.", "HSE06 puts the conduction bottom at zone-boundary point k = (0.5, 0.5, 0), so the electrons' masses may differ from these."], "on_the_method": {"known_error": "We have no test on bands as narrow as its electrons', whose masses depend strongly on the functional, and whose real carriers often hop as small polarons."}}, "run_times": {"this_property": ["r²SCAN single point with band energies, 6 runs (19 atoms, 54 k-points): from 5 s (bands at 32 k-points) to 65 s (bands at 320 k-points) on 16 vCPUs, summing to 2.5 min.", "r²SCAN single point with band energies (19 atoms, 54 k-points, bands at 1 k-point): 29 s on 4 vCPUs (Intel Xeon).", "BoltzTraP2, band interpolation and Boltzmann transport (19 atoms, 6 bands, 499 irreducible k-points): 17 s on 4 vCPUs (AMD EPYC).", "Together these used 43 vCPU-minutes."]}}